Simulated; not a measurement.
{"film": "amorphous La₂Si₂O₇", "guest": "Cu", "charge": "0", "method": "Plane-wave PAW DFT in our DFT code, at Γ, in fixed periodic cells with one added atom of the guest. Many starts were proposed by a learned potential, and r²SCAN found every structure here, with a cutoff of 330 eV, coarse grids and a held total spin. Energies are single points at those structures, with a free spin and the program's search for lower electronic states, in r²SCAN, r²SCAN+rVV10 and PBEsol at 570 eV, and in HSE06 and DD-PBE0 at 510 eV. (The cutoffs are smooth, and the program's warnings quote their upper ends, 10% higher.) Another method may prefer another site, spin or path than r²SCAN's. DD-PBE0 is PBE0 with 1/ε∞ of exact exchange, here 0.31. A full shell with a wide gap was tested for a magnetic state only in r²SCAN. There is no spin–orbit coupling, and no thermal or zero-point term. A cell's highest filled and lowest empty Kohn–Sham levels are given where they lie at the guest, shifted for its images, which can put them outside the gap.", "cells": "The film is modelled by 6 periodic cells, with no surface, which were chosen from 8 for a low energy, a wide gap and few dangling bonds. First the learned potential PET-MAD-S 1.6 quenched them from the melt at a median rate of about 70 K/ps, with springs to keep hot anions from pairing. r²SCAN, in an earlier build of our DFT code, then aged each by keeping whichever of over 100 local disturbances lowered it, and r²SCAN+rVV10 relaxed it to zero stress. This record uses 2 of them.", "check_against_measurements": "This film and charge haven't been checked. In the method's main check, which it missed, singly charged ions' barriers in SiO₂ and As₂Se₃ were about a quarter too low. Six looser comparisons were from 56% too low to 31% too high, and four disputed or doubtful measurements were missed by factors of 2 to 9.", "known_errors": "Cells' barriers scatter by a median 21% of their mean. A missed chain leaves a barrier too high, and a missed site too low. Searched twice as hard from another seed, 11 barriers under 2.8 eV moved by a mean of 7% (37% at worst). Higher ones are usually too high: 11 moved by a mean of 12% (39% at worst), mostly downwards. The RPA, at r²SCAN's structures, differed from 113 full shells' barriers by a mean of 4%, and VASP's r²SCAN from 14 barriers by 1%. In cells four times as large, 9 barriers at charge +1 moved by a mean of 1.4%, and 3 other saddles weren't found again. Real films have rarer and deeper traps, and other defects, than a few small cells do.", "film_alone": {"atoms_in_a_cell": {"La": 20, "O": 70, "Si": 20}, "density_g_per_cm3": 4.71, "r²SCAN_permittivity_at_Γ_as_a_median_of_three_cells": {"static": 13.55, "optical": 3.24}, "gap_at_Γ_eV": {"r²SCAN": 4.78, "r²SCAN+rVV10": 4.72, "PBEsol": 4.19, "HSE06": 6.01, "DD-PBE0": 7.32}}, "definitions": "A cell's barrier is the highest top on the lowest chain of hops found that takes the guest from its lowest site to a site at least 10 Å away, and counts from the lowest site. The search, in r²SCAN, pulled the guest from the low sites in many directions, ran elastic bands between some of them, converged the saddles that mattered, and relaxed to both sides of each. The other methods were run only at the first site and r²SCAN's one or two highest tops, so they can miss their own highest. It's that atom's own barrier, with no field and no other defect. The charge is the whole cell's, and the barrier has no correction for its images. The film's strain energy is that of its atoms as they stand, with the guest taken away, over the untouched film. Its lasting change compares the last site with the first, each emptied and relaxed. Two of the film's atoms count as bonded up to 0.33 Å over their covalent radii's sum, unless both are Si, Ge, B or P and they share two or more N, O or C neighbours. A bond is listed as broken or made only if their distance also changes by over 0.5 Å, and a metal's contacts with metals, Si or Ge aren't listed.", "this_charge's_mean_energy_over_the_stablest_at_mid-gap_eV": {"r²SCAN": 1.54, "HSE06": 1.76}, "mean_barrier_eV": {"r²SCAN+rVV10": 1.97, "PBEsol": 1.76, "HSE06": 2.02, "DD-PBE0": 2.06}, "methods_spread_percent_of_r²SCAN's": 15, "methods_agree_on_the_cells'_order": true, "rates": {"about": "log₁₀ of the rate a second of such a move, from each method's mean barrier, with an assumed prefactor of 10¹³ a second, no field, and the film and the charge unchanged. An error of 0.2 eV is 1.5 powers of ten at 400 °C.", "100 °C": {"r²SCAN": -13.5, "r²SCAN+rVV10": -13.6, "PBEsol": -10.8, "HSE06": -14.3, "DD-PBE0": -14.8, "r²SCAN's_slowest_and_fastest_cells": [-16.0, -10.9]}, "400 °C": {"r²SCAN": -1.7, "r²SCAN+rVV10": -1.7, "PBEsol": -0.2, "HSE06": -2.1, "DD-PBE0": -2.4, "r²SCAN's_slowest_and_fastest_cells": [-3.1, -0.3]}}, "by_cell": {"cell 1": {"search": "626 pulls and 18 bands met 200 sites and 58 converged saddles, in 25,182 force calls, of which the last 7,690 gained little or nothing. It had gone on from a lower site that was found after it first ended.", "barrier_eV": {"r²SCAN+rVV10": 2.13, "PBEsol": 1.94, "HSE06": 2.29, "DD-PBE0": 2.36}, "r²SCAN": {"lowest_site": {"film's_bonds_changed": {"broken": {"La–O": 44, "Si–O": 2}, "made": {"La–O": 41, "Si–O": 2}}, "neighbours_Å": "O 1.77, O 1.81", "guest's_Bader_charge_e": 0.59, "cell's_moment_μB": 1.0, "guest's_Hirshfeld_moment_μB": 0.01, "film's_strain_energy_eV": 1.36}, "highest_top": {"distance_from_the_lowest_site_Å": 5.5, "film's_bonds_changed_since_then": {"broken": {"La–O": 13}, "made": {"La–O": 16}}, "neighbours_Å": "O 1.93, O 2.04, La 3.07, La 3.15", "guest's_Bader_charge_e": 0.23, "cell's_moment_μB": 1.0, "guest's_Hirshfeld_moment_μB": 0.35, "highest_filled_level": {"over_the_film's_valence_edge_eV": 3.27, "share_on_the_guest": 0.45}, "lowest_empty_level": {"over_the_film's_valence_edge_eV": 4.32, "share_on_the_guest": 0.37}, "film's_strain_energy_eV": 2.0}, "hops": [{"top_eV": 1.16, "top_is": "the highest point of a pull or a band, as no saddle converged", "neighbours_at_the_top_Å": "O 1.82, O 2.12, O 2.52", "next_site_eV": 0.25, "neighbours_there_Å": "O 1.83, O 1.90, O 2.17", "guest_moves_Å": 1.2, "film's_largest_move_Å": 1.2, "lesser_sites_passed": 2}, {"top_eV": 1.34, "top_is": "the highest point of a pull or a band, as no saddle converged", "neighbours_at_the_top_Å": "O 1.97, O 1.98, O 2.28, O 2.50", "next_site_eV": 0.69, "neighbours_there_Å": "O 1.89, O 2.37, La 3.08, La 3.34", "guest_moves_Å": 1.2, "film's_largest_move_Å": 1.8, "lesser_sites_passed": 2}, {"top_eV": 1.85, "neighbours_at_the_top_Å": "O 2.10, O 2.21, O 2.30, La 3.18, La 3.41", "next_site_eV": 1.35, "neighbours_there_Å": "O 2.01, O 2.36, O 2.49, La 2.98, La 3.59", "guest_moves_Å": 4.5, "film's_largest_move_Å": 0.7}, {"top_eV": 1.84, "neighbours_at_the_top_Å": "O 1.97, O 1.97, O 2.01", "next_site_eV": 1.36, "neighbours_there_Å": "O 2.06, O 2.06, O 2.36, La 3.01, La 3.57", "guest_moves_Å": 3.6, "film's_largest_move_Å": 0.3, "lesser_sites_passed": 2}, {"neighbours_at_the_top_Å": "O 1.93, O 2.04, La 3.07, La 3.15", "next_site_eV": 0.52, "neighbours_there_Å": "O 1.97, O 2.03, La 3.31, La 3.46", "guest_moves_Å": 3.4, "film's_largest_move_Å": 4.6, "lesser_sites_passed": 6}, {"top_eV": 1.9, "next_site_eV": 1.48, "neighbours_there_Å": "O 2.02, O 2.04, O 2.12, O 2.22", "guest_moves_Å": 4.1, "film's_largest_move_Å": 2.0, "lesser_sites_passed": 2}], "film's_bonds_changed_at_the_end": {"broken": {"La–O": 17, "Si–O": 1}, "made": {"La–O": 17, "Si–O": 1}}, "lasting_change_in_the_film_eV": 0.02}}, "cell 2": {"search": "209 pulls and 13 bands met 74 sites and 16 converged saddles, in 7,254 force calls, of which the last 4,130 gained little or nothing.", "barrier_eV": {"r²SCAN": 1.77, "r²SCAN+rVV10": 1.81, "PBEsol": 1.58, "HSE06": 1.74, "DD-PBE0": 1.77}, "r²SCAN": {"lowest_site": {"film's_bonds_changed": {"broken": {"La–O": 1}}, "neighbours_Å": "O 1.82, O 1.88", "guest's_Bader_charge_e": 0.34, "cell's_moment_μB": 1.0, "guest's_Hirshfeld_moment_μB": 0.14, "film's_strain_energy_eV": 0.82, "atoms_within_3.6_Å_of_the_guest_xyz": "O 0.06 1.25 -1.33; O 0.16 -0.97 1.61; O 0.78 -2.56 -0.65; O -1.89 1.20 1.69; Si 1.31 -0.37 2.52; La -2.26 1.93 -0.58; La -1.12 -2.81 0.68; O 1.12 1.29 2.59; La 1.68 2.85 -0.54; La -0.23 0.05 -3.35; O 3.16 0.74 -1.15; O -0.52 3.40 0.34; La 3.12 -1.62 -0.56; O 2.77 -0.85 2.09"}, "highest_top": {"distance_from_the_lowest_site_Å": 4.3, "film's_bonds_changed_since_then": {"broken": {"La–O": 1}, "made": {"La–O": 3}}, "neighbours_Å": "O 1.92, O 2.00, O 2.29, La 2.68, La 2.78", "guest's_Bader_charge_e": 0.2, "cell's_moment_μB": 1.0, "guest's_Hirshfeld_moment_μB": 0.3, "highest_filled_level": {"over_the_film's_valence_edge_eV": 2.8, "share_on_the_guest": 0.44}, "lowest_empty_level": {"over_the_film's_valence_edge_eV": 3.9, "share_on_the_guest": 0.33}, "film's_strain_energy_eV": 1.25, "atoms_within_3.6_Å_of_the_guest_xyz": "O 1.45 -1.02 -0.74; O -1.53 0.90 -0.93; O -1.63 -1.61 -0.09; Si 1.42 -0.23 -2.19; Si -2.47 -0.45 -0.89; La -1.67 1.29 1.66; O 1.01 1.32 -2.21; La 2.16 -0.15 1.74; O 0.46 1.25 2.95; La 0.15 -2.99 -1.30; O 0.43 -1.18 -3.04"}, "hops": [{"top_eV": 1.11, "neighbours_at_the_top_Å": "O 2.08, O 2.44, La 2.81, La 2.85, La 3.02, La 3.44", "next_site_eV": 0.62, "neighbours_there_Å": "O 2.05, O 2.10, O 2.19, La 2.92, La 3.16", "guest_moves_Å": 3.3, "film's_largest_move_Å": 0.5}, {"top_eV": 1.77, "neighbours_at_the_top_Å": "O 1.92, O 2.00, O 2.29, La 2.68, La 2.78", "next_site_eV": 1.02, "neighbours_there_Å": "O 2.02, O 2.02, La 2.91, La 2.94, La 3.14", "guest_moves_Å": 3.1, "film's_largest_move_Å": 1.3, "lesser_sites_passed": 1}, {"top_eV": 1.6, "neighbours_at_the_top_Å": "O 1.93, O 2.33, La 2.80, La 2.89, Si 2.96, La 3.01", "next_site_eV": 1.18, "neighbours_there_Å": "O 1.90, O 1.93, O 2.49, O 2.58", "guest_moves_Å": 4.4, "film's_largest_move_Å": 0.8, "lesser_sites_passed": 3}, {"top_eV": 1.49, "neighbours_at_the_top_Å": "O 1.88, O 1.94, O 2.37", "next_site_eV": 0.7, "neighbours_there_Å": "O 2.03, O 2.23, O 2.31", "guest_moves_Å": 3.0, "film's_largest_move_Å": 0.7, "lesser_sites_passed": 1}, {"top_eV": 1.03, "top_is": "the highest point of a pull or a band, as no saddle converged", "neighbours_at_the_top_Å": "O 1.98, O 2.18, O 2.50", "next_site_eV": 0.41, "neighbours_there_Å": "O 1.96, O 2.00, La 3.56", "guest_moves_Å": 3.2, "film's_largest_move_Å": 1.2, "lesser_sites_passed": 3}, {"top_eV": 1.75, "neighbours_at_the_top_Å": "O 1.87, O 2.08, O 2.12", "next_site_eV": 1.47, "neighbours_there_Å": "O 1.97, O 1.99, O 2.12, O 2.31", "guest_moves_Å": 4.7, "film's_largest_move_Å": 1.3, "lesser_sites_passed": 2}], "film's_bonds_changed_at_the_end": {"broken": {"La–O": 3}, "made": {"La–O": 4, "Si–O": 1}}, "lasting_change_in_the_film_eV": 0.29}}}, "doubts": ["Some of these results are doubtful; see the notes after them."], "notes_on_the_results": {"doubts": ["At the lowest site in cell 1, in r²SCAN, r²SCAN+rVV10, PBEsol, HSE06 and DD-PBE0, an electron lies in the film, away from the guest.", "In the single step over the highest top in cell 1, one of the film's atoms moves 1.0 Å, and the guest only 0.5 Å. That may be what frees the guest, or a lower chain may avoid it.", "At the lowest site in cell 2, in r²SCAN, r²SCAN+rVV10, PBEsol, HSE06 and DD-PBE0, an electron lies in the film, away from the guest."]}, "run_times": ["further relaxations at one charge, in r²SCAN at the searches' cutoff, in our DFT code, 2 runs (111 atoms): 113 to 125 s each on one H200.", "a stretch of the search for hops, in r²SCAN at the searches' cutoff, in our DFT code, 2 runs (111 atoms): 1,159 to 1,597 s each on one H200.", "bands that could complete a lower chain, in r²SCAN at the searches' cutoff, in our DFT code, 3 runs (111 atoms): 54 to 92 s each on one H100.", "relaxations of the film with the guest taken out, in r²SCAN at the searches' cutoff, in our DFT code, 3 runs (110 atoms): 248 to 440 s each on 4 vCPUs (AMD EPYC, AMD EPYC 9755).", "single points in r²SCAN, with the search for lower states, in our DFT code, 9 runs (110 to 111 atoms): 85 to 1,494 s each on 8 vCPUs (AMD EPYC, AMD EPYC 9755).", "a stretch of the search for hops, in r²SCAN at the searches' cutoff, in our DFT code, 2 runs (111 atoms): 1,997 to 2,317 s each on one H100.", "single points in r²SCAN, then r²SCAN+rVV10, then PBEsol, with the search for lower states, in our DFT code, 5 runs (111 atoms): 339 to 739 s each on 8 vCPUs (AMD EPYC, AMD EPYC 9755).", "single points in HSE06, then DD-PBE0, with the search for lower states, in our DFT code, 2 runs (111 atoms): 28 to 38 s each on one H100.", "single points in HSE06, then DD-PBE0, with the search for lower states, in our DFT code, 3 runs (111 atoms): 26 to 61 s each on one H200."]}